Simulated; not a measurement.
{"formula": "Pd12Cu3In", "space_group": "P4/mmm", "property": "Bader charges", "method": {"name": "r²SCAN, with Bader's analysis of the density", "program": "our DFT code", "known_error": "In our tests on over 100 crystals, our DFT code's and VASP's mean charges of an element differed by 0.01 e in the median, and by about 0.3 e at most, in perchlorates, where our DFT code's match a calculation with all the electrons."}, "notes": ["Sites are numbered by element in the order of the structure's list, and are given only where an element's atoms differ by 0.05 e or more.", "A Bader charge is not an oxidation state: in a salt it's usually smaller, and in an alloy it also counts how the atoms share the space.", "Our own script averages the atoms' charges, and gives any maximum of the density on a bond between two like atoms of a non-metal or metalloid to those atoms.", "Electrons between the atoms, as in an electride, count as an atom's unless the density has a maximum there."], "structure": {"cell": {"a": 3.89, "c": 15.431}, "sites": [["Pd", "1a", 0, 0, 0], ["Pd", "1b", 0, 0, 0.5], ["Pd", "2g", 0, 0, 0.2435], ["Pd", "4i", 0, 0.5, 0.1217], ["Pd", "4i", 0, 0.5, 0.3665], ["Cu", "1c", 0.5, 0.5, 0], ["Cu", "2h", 0.5, 0.5, 0.2442], ["In", "1d", 0.5, 0.5, 0.5]], "relaxed_in": "r²SCAN", "starting_structure": "a calculated one from the Alexandria database"}, "values": {"mean_charges_e": {"Pd": -0.15, "Cu": 0.31, "In": 0.87}, "charges_of_unlike_sites_e": {"Pd1": -0.09, "Pd2": -0.3, "Pd3": -0.11, "Pd4": -0.11, "Pd5": -0.19}, "mean_basin_volumes_Å3": {"Pd": 15.5, "Cu": 11.2, "In": 14.2}}, "ground_state": {"method": "r²SCAN", "program": "our DFT code", "energy_above_hull_meV_per_atom": 18, "magnetic_order": "none"}, "run_times": {"this_property": ["Our DFT code, r²SCAN single point with Bader charges (16 atoms, 864 k-points): 25 s on 16 vCPUs (AMD EPYC)."]}}